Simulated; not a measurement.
{"material": "amorphous SiO₂/largely crystalline HfO₂ with an oxide layer of 50% Dy and 50% Zr, at 10.9×10¹⁴ cations/cm²", "family": "thinner and thicker dipole layers between amorphous silica and largely crystalline hafnia", "design": {"dopant": "Dy", "codopant": "Zr", "share": 50, "cations": 12}, "added_cations_1e14_per_cm2": {"Dy": 5.44, "Zr": 5.44}, "method": "Learned potentials made this structure. NEP89 quenched the two films, and PET-MAD relaxed them, and then, with every mass set to 25 u, melted the middle of the stack at 5000 K, held it at 3200 K for 4.5 ps, cooled it to 1400 K in 9 ps and then to 100 K, and relaxed it. r²SCAN in our DFT code at 500 eV (PAW, Γ point, dipole correction) then relaxed it for up to 12 steps, towards 0.12 eV/Å. Atoms tagged 0 stayed where the potentials put them, and those tagged 2 moved as one body. The undoped stacks' and crystalline oxides' values were calculated beforehand in our DFT code, with the same PAW files. A threshold shift is the vacuum step of a blank, which is the same stack with a layer of HfO₂, less this stack's. The learned potential is poor for open 4f shells, so it melted Y in place of Dy, and only the DFT relaxation tells the two apart. There Dy is trivalent, with its 4f electrons held in the core, so their levels are left out of the gap. The blank's layer has as many cations as this one. What HSE06 adds to the blank is taken from a blank with eight. No cell was tested for whether bonds still join the silica to the hafnia.", "check_against_measurements": "At this dose the method failed its check. With La, Al and Y, mean shifts from the blank were 0.37 V off, where predicting no shift gives 0.29, though the three came out in the measured order. From the stack with no layer, which wasn't the check's zero, they were 0.20 V off. The measured values were interpolated or scaled from other doses, and the other elements and quantities are unchecked at this one. Measured with Dy alone, in other stacks: about −0.25 V from a 1 nm cap, of which an unknown share reached the interface (Van Elshocht et al., Journal of Vacuum Science and Technology B 27, 209, 2009). No measured shift was compared for Zr.", "limits": "There is no silicon channel, gate metal or fixed charge, and the layer was put at the interface by hand. The potentials have no explicit long-range electrostatics. PET-MAD's energies favour large dipoles more than r²SCAN's do, so it probably exaggerates differences between layers. The slab's free faces can set its gap. The melt's height is fixed by an assumed volume for each oxide, which the added thickness mostly repeats.", "note": "This is one small glass. Its step scatters from glass to glass by 0.6 to 1.2 V, depending on the layer, so only the mean of many is a prediction. A state's shares are as our DFT code divides it among the atoms, and another division would give other shares.", "caution": "Some of these results are doubtful; see the notes after them.", "zero_of_the_shifts": "The blank only adds HfO₂ to HfO₂, which should shift nothing, yet its vacuum step lies 0.41 ± 0.05 V from that of the stack with no layer, for an unknown cause. So the zero of these shifts is unsure by about that much, and those from the blank were mostly more negative than the measured ones. This layer's mean shift is negative from the blank and positive from the stack with no layer, so the calculation doesn't show which way it moves a threshold.", "threshold_shift_of_all_cells_V": {"mean": -0.297, "standard_error": 0.068, "cells": 128, "mean_from_the_stack_with_no_layer": 0.113}, "r2SCAN": {"vacuum_step_hafnia_less_silica_eV": -2.238, "slab_gap_eV": 3.78, "highest_filled_state_shares": {"Si": 0.03, "O": 0.95, "Hf": 0.0, "Zr": 0.02, "Dy": 0.0}, "lowest_empty_state_shares": {"Si": 0.0, "O": 0.42, "Hf": 0.57, "Zr": 0.01, "Dy": 0.0}, "threshold_shift_V": 0.654, "largest_force_left_eV_per_angstrom": 0.048, "dopants": {"Dy": {"effective_coordination_number": 5.32, "oxygen_bond_angstrom": 2.263, "share_of_its_oxygens_on_Si": 0.37, "share_of_its_oxygens_on_Hf": 0.33}, "Zr": {"effective_coordination_number": 5.31, "oxygen_bond_angstrom": 2.082, "share_of_its_oxygens_on_Si": 0.27, "share_of_its_oxygens_on_Hf": 0.35}}, "Si_O_Si_bridges": 43, "oxygens_on_one_Si": 11, "O_O_bonds": 0}, "structure_from_the_learned_potentials": {"cell_angstrom": [10.5, 10.5, 31.0], "elements": "Si Si O O O O O Si O O Si O O O Si O O O Si O O Si Si O O O O Si O O O O Si O Si O Si O Si O O O O O Si O Si Si Si O O Si Si O O O O O O Si O O O O O Si O Si Si O Si O O O O Hf O Hf Hf Hf O O O O O O Hf Hf Hf O O O Hf Hf Hf O O O O O Hf O O O O Hf Hf O O Hf O Hf O O O Hf Hf O O O Hf Hf O O Hf O Hf Hf O Hf O Hf O O O O O O O O O O O O O Zr Zr O O Dy Dy O O O Dy O Dy Zr Dy O O Zr Dy O O O O O O O O O O O Zr Zr O", "tags": "000111010100000011001001000110110001111011011111100000000101101100010110222122122112112112122112112122221111222212121212121111222122111111112222111111111111111111111111111111111", "positions_angstrom": [[7.484, 8.54, 6.408], [7.099, 0.85, 6.397], [1.597, 6.34, 6.066], [5.999, 0.907, 12.275], [5.294, 5.054, 12.305], [8.669, 10.269, 12.077], [4.735, 9.194, 9.075], [2.048, 9.166, 11.832], [6.748, 2.186, 5.531], [9.591, 2.406, 11.607], [2.865, 2.581, 6.534], [6.34, 3.605, 7.641], [8.898, 7.745, 6.455], [1.711, 3.65, 6.097], [1.023, 4.974, 6.708], [5.766, 0.5, 7.297], [3.62, 4.056, 10.505], [7.882, 5.677, 11.894], [5.43, 6.338, 6.172], [4.28, 2.982, 5.893], [6.651, 2.813, 10.869], [6.027, 9.98, 8.547], [9.657, 0.68, 8.227], [10.15, 4.502, 10.101], [5.428, 6.012, 7.787], [2.886, 7.628, 8.023], [1.308, 4.886, 8.31], [3.808, 4.378, 12.099], [1.411, 6.389, 10.522], [9.919, 5.189, 6.516], [6.513, 0.416, 9.774], [2.553, 5.284, 12.619], [6.574, 5.019, 8.424], [10.076, 2.051, 9.022], [5.82, 3.424, 6.1], [1.592, 2.545, 10.478], [5.713, 1.436, 10.782], [3.241, 0.777, 15.781], [1.435, 6.351, 12.141], [6.456, 7.503, 5.742], [3.243, 2.389, 17.849], [9.191, 7.889, 11.084], [7.07, 8.876, 7.957], [10.418, 6.021, 12.615], [6.734, 4.496, 11.574], [6.448, 5.018, 10.003], [8.973, 6.776, 12.284], [4.185, 1.354, 16.953], [9.545, 9.492, 10.95], [3.097, 2.569, 8.133], [2.08, 8.963, 5.937], [1.762, 10.338, 6.767], [2.645, 7.499, 6.418], [8.332, 1.097, 7.417], [2.472, 10.2, 8.211], [7.482, 9.965, 5.597], [10.321, 6.966, 8.467], [2.613, 8.714, 10.403], [4.007, 6.961, 5.729], [0.488, 5.734, 9.4], [2.959, 10.236, 12.524], [2.395, 1.121, 6.013], [9.457, 10.047, 9.417], [4.168, 1.591, 10.292], [0.201, 0.15, 7.097], [9.241, 6.435, 7.345], [7.943, 5.784, 8.037], [10.458, 2.89, 10.345], [3.154, 8.936, 8.945], [0.53, 9.721, 11.583], [3.072, 2.697, 9.77], [5.884, 4.93, 5.444], [5.565, 4.222, 23.539], [5.567, 7.723, 23.532], [8.092, 0.729, 23.733], [0.328, 7.788, 21.347], [8.089, 7.727, 23.73], [4.308, 0.722, 25.116], [5.359, 0.582, 21.435], [9.558, 4.225, 25.128], [2.838, 7.72, 23.723], [6.83, 5.995, 21.869], [1.88, 7.629, 19.978], [0.318, 0.736, 23.535], [4.649, 9.078, 20.261], [1.396, 5.941, 21.888], [4.31, 4.221, 25.122], [7.958, 2.354, 20.223], [5.864, 9.234, 18.429], [5.598, 2.475, 25.496], [5.569, 1.984, 16.314], [0.314, 4.223, 23.545], [9.558, 7.726, 25.117], [7.849, 5.828, 19.841], [0.032, 4.295, 21.389], [3.159, 2.468, 25.551], [9.233, 4.083, 19.728], [0.785, 0.347, 14.533], [0.35, 9.477, 25.479], [6.615, 9.393, 21.957], [1.726, 9.473, 24.012], [0.316, 7.722, 23.535], [2.842, 0.726, 23.726], [3.159, 9.471, 25.537], [5.456, 6.08, 19.59], [0.168, 0.793, 21.461], [5.44, 4.43, 21.402], [3.717, 1.12, 20.58], [8.408, 5.981, 25.55], [9.562, 0.727, 25.12], [5.569, 0.733, 23.537], [1.722, 2.473, 24.025], [3.129, 5.716, 18.186], [5.598, 9.474, 25.484], [6.362, 2.401, 21.801], [6.974, 5.975, 24.022], [2.436, 2.542, 19.792], [8.09, 4.226, 23.742], [1.226, 9.912, 17.624], [3.16, 5.976, 25.548], [5.549, 7.562, 21.329], [6.977, 9.477, 24.02], [1.438, 2.544, 21.811], [9.363, 2.524, 21.709], [8.21, 9.536, 20.52], [4.079, 4.786, 15.971], [4.307, 7.72, 25.112], [1.722, 5.97, 24.024], [8.411, 9.476, 25.548], [2.808, 5.818, 20.165], [0.348, 5.978, 25.496], [6.974, 2.477, 24.027], [1.523, 9.571, 21.767], [0.574, 2.853, 17.658], [4.143, 6.176, 21.726], [3.804, 3.875, 20.513], [6.801, 4.058, 19.986], [6.499, 5.666, 15.834], [8.234, 5.803, 17.93], [9.496, 9.436, 21.962], [8.41, 2.475, 25.556], [5.598, 5.974, 25.488], [0.35, 2.472, 25.499], [2.838, 4.222, 23.739], [1.679, 2.793, 15.223], [7.863, 1.713, 12.538], [7.67, 1.494, 16.409], [7.567, 9.91, 17.69], [8.204, 3.346, 15.933], [2.661, 1.421, 13.703], [8.619, 6.354, 15.652], [9.463, 6.181, 21.115], [1.867, 7.799, 12.714], [1.267, 0.931, 19.777], [2.559, 9.706, 19.519], [7.202, 3.616, 13.064], [5.688, 3.992, 14.685], [5.073, 5.911, 17.37], [9.474, 9.723, 14.218], [8.658, 7.548, 13.686], [7.984, 0.9, 14.43], [9.772, 9.42, 17.686], [1.983, 4.393, 16.605], [6.699, 0.524, 19.982], [1.376, 4.349, 19.852], [8.039, 2.327, 18.225], [9.593, 0.635, 16.566], [9.738, 8.483, 19.558], [10.395, 5.22, 16.384], [7.077, 7.946, 19.817], [5.166, 7.862, 17.261], [4.486, 0.104, 17.976], [9.452, 8.335, 16.114], [3.924, 3.148, 13.153], [9.354, 3.915, 17.583], [1.104, 1.206, 16.346], [9.232, 0.661, 19.968]]}, "structure_after_r2SCAN": {"cell_angstrom": [10.5, 10.5, 31.0], "elements": "Si Si O O O O O Si O O Si O O O Si O O O Si O O Si Si O O O O Si O O O O Si O Si O Si O Si O O O O O Si O Si Si Si O O Si Si O O O O O O Si O O O O O Si O Si Si O Si O O O O Hf O Hf Hf Hf O O O O O O Hf Hf Hf O O O Hf Hf Hf O O O O O Hf O O O O Hf Hf O O Hf O Hf O O O Hf Hf O O O Hf Hf O O Hf O Hf Hf O Hf O Hf O O O O O O O O O O O O O Zr Zr O O Dy Dy O O O Dy O Dy Zr Dy O O Zr Dy O O O O O O O O O O O Zr Zr O", "tags": "000111010100000011001001000110110001111011011111100000000101101100010110222122122112112112122112112122221111222212121212121111222122111111112222111111111111111111111111111111111", "positions_angstrom": [[7.484, 8.54, 6.408], [7.099, 0.85, 6.397], [1.597, 6.34, 6.066], [6.011, 0.961, 12.252], [5.287, 5.111, 12.256], [8.56, 10.289, 11.922], [4.735, 9.194, 9.075], [2.006, 9.193, 11.842], [6.748, 2.186, 5.531], [9.674, 2.404, 11.632], [2.865, 2.581, 6.534], [6.34, 3.605, 7.641], [8.898, 7.745, 6.455], [1.711, 3.65, 6.097], [1.023, 4.974, 6.708], [5.766, 0.5, 7.297], [3.61, 4.114, 10.436], [7.904, 5.665, 11.828], [5.43, 6.338, 6.172], [4.28, 2.982, 5.893], [6.674, 2.833, 10.795], [6.027, 9.98, 8.547], [9.657, 0.68, 8.227], [10.178, 4.504, 10.107], [5.428, 6.012, 7.787], [2.886, 7.628, 8.023], [1.308, 4.886, 8.31], [3.812, 4.43, 12.028], [1.429, 6.422, 10.488], [9.919, 5.189, 6.516], [6.515, 0.421, 9.764], [2.542, 5.302, 12.573], [6.574, 5.019, 8.424], [10.076, 2.051, 9.022], [5.82, 3.424, 6.1], [1.622, 2.537, 10.516], [5.727, 1.459, 10.755], [3.098, 1.091, 15.403], [1.441, 6.385, 12.1], [6.456, 7.503, 5.742], [3.05, 2.61, 17.484], [9.161, 7.866, 10.946], [7.07, 8.876, 7.957], [10.42, 6.071, 12.557], [6.728, 4.512, 11.53], [6.411, 5.044, 9.989], [8.972, 6.788, 12.173], [4.031, 1.592, 16.61], [9.49, 9.468, 10.884], [3.097, 2.569, 8.133], [2.08, 8.963, 5.937], [1.762, 10.338, 6.767], [2.645, 7.499, 6.418], [8.332, 1.097, 7.417], [2.472, 10.2, 8.211], [7.482, 9.965, 5.597], [10.321, 6.966, 8.467], [2.538, 8.781, 10.39], [4.007, 6.961, 5.729], [0.495, 5.744, 9.388], [2.85, 10.323, 12.51], [2.395, 1.121, 6.013], [9.497, 10.019, 9.369], [4.176, 1.627, 10.296], [0.201, 0.15, 7.097], [9.241, 6.435, 7.345], [7.943, 5.784, 8.037], [10.483, 2.895, 10.335], [3.154, 8.936, 8.945], [0.417, 9.649, 11.696], [3.091, 2.721, 9.751], [5.884, 4.93, 5.444], [5.257, 4.553, 23.227], [5.26, 8.054, 23.22], [7.785, 1.06, 23.421], [0.07, 8.113, 21.042], [7.782, 8.058, 23.418], [4.001, 1.053, 24.804], [5.07, 0.91, 21.101], [9.25, 4.556, 24.816], [2.531, 8.05, 23.411], [6.547, 6.308, 21.562], [1.624, 7.961, 19.678], [0.01, 1.066, 23.223], [4.424, 9.39, 19.934], [1.128, 6.274, 21.596], [4.002, 4.551, 24.81], [7.693, 2.668, 19.966], [5.676, 9.518, 18.11], [5.291, 2.805, 25.184], [5.454, 2.212, 16.066], [0.006, 4.553, 23.233], [9.251, 8.056, 24.805], [7.619, 6.13, 19.56], [-0.232, 4.612, 21.108], [2.851, 2.799, 25.239], [8.992, 4.363, 19.487], [0.624, 0.549, 14.408], [0.042, 9.808, 25.167], [6.342, 9.721, 21.65], [1.419, 9.804, 23.7], [0.008, 8.052, 23.222], [2.535, 1.056, 23.414], [2.852, 9.801, 25.225], [5.286, 6.383, 19.242], [-0.076, 1.13, 21.15], [5.145, 4.744, 21.053], [3.448, 1.451, 20.216], [8.101, 6.311, 25.238], [9.254, 1.057, 24.808], [5.261, 1.063, 23.225], [1.415, 2.803, 23.713], [2.876, 6.027, 17.862], [5.29, 9.804, 25.172], [6.056, 2.724, 21.496], [6.667, 6.306, 23.709], [2.123, 2.887, 19.358], [7.782, 4.557, 23.43], [1.124, 10.127, 17.355], [2.852, 6.306, 25.236], [5.301, 7.88, 21.009], [6.669, 9.808, 23.708], [1.164, 2.878, 21.486], [9.088, 2.824, 21.458], [7.959, 9.862, 20.249], [3.934, 5.011, 15.695], [3.999, 8.051, 24.799], [1.414, 6.301, 23.712], [8.103, 9.807, 25.236], [2.501, 6.137, 19.826], [0.041, 6.308, 25.184], [6.667, 2.807, 23.715], [1.265, 9.902, 21.465], [0.556, 3.23, 17.501], [3.878, 6.5, 21.338], [3.538, 4.197, 20.101], [6.56, 4.371, 19.699], [6.352, 5.865, 15.695], [8.143, 6.052, 17.693], [9.231, 9.76, 21.687], [8.103, 2.806, 25.243], [5.29, 6.305, 25.176], [0.043, 2.803, 25.187], [2.531, 4.552, 23.427], [1.404, 3.052, 14.923], [7.869, 1.773, 12.482], [7.569, 1.682, 16.22], [7.393, 10.221, 17.415], [8.062, 3.554, 15.704], [2.328, 1.67, 13.351], [8.444, 6.607, 15.492], [9.204, 6.505, 20.843], [1.901, 7.809, 12.712], [1.001, 1.244, 19.446], [2.354, 10.032, 19.238], [7.167, 3.652, 12.993], [5.63, 4.108, 14.587], [4.85, 6.208, 17.081], [9.469, 9.768, 13.959], [8.628, 7.635, 13.511], [8.024, 0.947, 14.331], [9.663, 9.738, 17.467], [1.803, 4.717, 16.21], [6.445, 0.847, 19.687], [1.087, 4.698, 19.569], [7.831, 2.645, 17.991], [9.531, 1.05, 16.571], [9.507, 8.801, 19.304], [10.2, 5.453, 16.1], [6.858, 8.257, 19.523], [5.028, 8.156, 16.93], [4.277, 0.344, 17.637], [9.298, 8.612, 15.924], [3.919, 3.186, 13.052], [9.212, 4.164, 17.353], [1.021, 1.502, 16.135], [8.979, 0.975, 19.697]]}, "notes_on_the_results": {"known_limit": "Where our DFT code holds a lanthanide's 4f shell in the core, it uses pslibrary's PAW files with an added f projector. That projector was set by agreement with VASP, so a repeat in VASP isn't wholly independent. "}, "run_times": ["melt and quench of 2 cells with the learned potential PET-MAD, 64 runs (177 atoms): 2,281 to 5,021 s each on 4 vCPUs (AMD EPYC, Intel Xeon).", "r²SCAN relaxation in our DFT code, 128 runs (177 atoms): 111 to 1,542 s each on 16 vCPUs (AMD EPYC, Intel Xeon).", "HSE06 single point in our DFT code, 4 runs (177 atoms): 526 to 774 s each on 16 vCPUs (AMD EPYC)."]}